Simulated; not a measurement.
{"formula": "YCrSbO6", "space_group": "P-31c", "property": "phonon spectrum", "method": {"name": "harmonic phonons by finite displacements in r²SCAN+U", "program": "Our DFT code for the forces and phonopy 4.13 for the interpolation, with our own scripts for the force constants and sums", "known_error": "In our tests of r²SCAN, 11 of 136 crystals with a measured structure had an imaginary mode, and in 7 crystals whose lowest mode was at 20i to 73i cm⁻¹, VASP's lay within 9 cm⁻¹ of it."}, "notes": ["The force constants are from frozen waves at 4 distinct wavevectors, on a superlattice that is at least 10 Å across.", "The zone's boundary is listed only where a wave doubles the cell.", "The dispersion's lines are in the reciprocal axes of the conventional cell, and run from Γ up to the wave that doubles the primitive cell. A point with * is interpolated, which is least sure for the lowest branches, and can make a real mode imaginary. Without the LO–TO splitting, its longitudinal modes may be too low at ζ = 0, and any interpolated point is less sure.", "A negative frequency is an imaginary one.", "The values leave out spin–orbit coupling.", "The remaining notes are on the crystal's structure and ground state.", "r²SCAN+U can choose the wrong magnetic order, or give one to a crystal that really has none."], "caution": "Some of these results are doubtful; see the notes after them.", "structure": {"cell": {"a": 5.112, "c": 9.709}, "sites": [["Y", "2b", 0, 0, 0], ["Cr", "2c", "1/3", "2/3", 0.25], ["Sb", "2d", "2/3", "1/3", 0.25], ["O", "12i", 0.0093, 0.3649, 0.1408]], "relaxed_in": "r²SCAN+U (U = 1 eV on Cr)", "starting_structure": "a calculated one from the Alexandria database"}, "values": {"has_imaginary_modes": null, "most_imaginary_frequency_cm-1": null, "most_imaginary_at": null, "highest_frequency_cm-1": null, "optical_frequencies_at_gamma_cm-1": null, "frequencies_at_zone_boundary_cm-1": null, "dispersion_cm-1": null, "density_of_states": null, "mean_frequency_cm-1": null, "zero_point_energy_meV_per_atom": null, "vibrational_entropy_J_per_K_mol_atoms": null, "isochoric_heat_capacity_J_per_K_mol_atoms": null}, "ground_state": {"method": "r²SCAN+U", "program": "our DFT code", "energy_above_hull_meV_per_atom": 51, "magnetic_order": "ferromagnetic"}, "notes_on_the_results": {"notes": ["With so small a gap the electrons are smeared by 0.15 eV, as a metal's are, which can put some of them across it.", "The band gap in r²SCAN+U is too small for Born charges, so the LO–TO splitting is left out near Γ, and the top of each band of modes may be too low. So may the highest frequency, and any gap between the bands may be too wide or not be real.", "There are imaginary modes at 4 of the 4 wavevectors that were calculated. The lowest calculated mode is 783i cm⁻¹ at M. It has 77% of its kinetic energy on O and 14% on Cr, and moves the atoms mostly perpendicular to c. O moves furthest. So the crystal, as calculated, would distort at 0 K. But the noise in the force constants is put at 0.16 eV/Å², far above the usual. With a Hubbard U that can mean that the slightest shifts rearrange the electrons, so that the forces aren't proportional to them. The size of that frequency then means little.", "The sums over the modes don't count as values, since they need every mode to be real. With every imaginary mode, which is 7.6% of all, taken as a real one of the same size, the sums over the zone give a mean frequency of 388 cm⁻¹, a zero-point energy of 72.2 meV per atom, and at 298 K an entropy of 17.1 and a heat capacity of 18.3 J/(K·mol of atoms).", "With a Hubbard U, so large an imaginary mode, beside unusually noisy force constants, probably means that the electrons' calculated state is itself unstable, or nearly so, to an order of charges or orbitals that its cell or symmetry leaves out. It then doesn't show that the real crystal distorts. So none of its frequencies counts as a value.", "The forces are those of its calculated ferromagnetic order at 0 K.", "The remaining notes are on the crystal's structure and ground state.", "In our tests on oxides of tetravalent or pentavalent Cr, so narrow a gap in r²SCAN with a U was typically a quarter of HSE06's. So it may be several times too narrow, though the only one that we could set against measurement was too wide."]}, "run_times": {"this_property": ["Our DFT code, r²SCAN+U single point, 48 runs (spin-polarised): from 56 s (18 atoms, 216 k-points) to 4.2 min (36 atoms, 108 k-points) on 16 vCPUs (AMD EPYC), summing to 2.2 h.", "phonopy, phonon spectrum and thermal properties from given force constants (18 atoms): 3 s on 4 vCPUs (AMD EPYC).", "phonopy, phonon density of states from given force constants (18 atoms): 2 s on 4 vCPUs (AMD EPYC).", "phonopy, phonon dispersion from given force constants (18 atoms): 2 s on 4 vCPUs (AMD EPYC).", "Together these used 35 vCPU-hours."]}}